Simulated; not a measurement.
{"formula": "BaMnSiSe4", "space_group": "P2_1/m", "property": "phonon spectrum", "method": {"name": "harmonic phonons by finite displacements in r²SCAN+rVV10", "program": "The DFT code for the forces and phonopy 4.13 for the interpolation, with our own scripts for the force constants and sums", "known_error": "In our tests of r²SCAN on magnetic insulators, mostly with a U, the highest optical frequency at Γ, without any longitudinal shift, was typically 1% from the measured one and at worst 35% (17 crystals), and the entropy, which lacks the spins' part, up to 22% too low (4)."}, "notes": ["The force constants are from frozen waves at 8 distinct wavevectors, on a superlattice that is at least 12 Å across.", "Its magnetic state has less symmetry than its space group, as has any distortion that comes with it, which can split modes, and where it makes two kinds of one named point, the softer is listed.", "The LO–TO splitting is from Born charges and ε∞ found by perturbation theory with PBEsol+U, on the crystal as relaxed in PBEsol+U, with a U of 3.9 eV on Mn, so the longitudinal modes and the highest frequency are less sure than the rest.", "The optical frequencies at Γ are without the shift of the longitudinal modes.", "The sums over the modes are given whether or not the crystal survives to each temperature, and leave out anharmonicity, thermal expansion and the spins' part.", "An instability between the calculated wavevectors could be missed, as could a weak one to a uniform strain.", "The Debye temperature is that of a Debye spectrum with the same mean frequency, and can lie far from the usual one, which rests on the sound waves.", "The dispersion's lines are in the reciprocal axes of the conventional cell, and run from Γ up to the wave that doubles the primitive cell. A point with * is interpolated, which is least sure for the lowest branches, and can make a real mode imaginary. At ζ = 0 the longitudinal modes have their shift for that direction. The moments make some equivalent directions unlike. Each line is only one of those, and its indices don't say which.", "Wavevectors q are in the reciprocal axes of the conventional cell.", "The remaining notes are on the crystal's structure and ground state.", "Without a U, the gap in r²SCAN+rVV10 of a compound with moments on an open d shell can be several times too narrow.", "r²SCAN+rVV10 can choose the wrong magnetic order, or give one to a crystal that really has none."], "structure": {"cell": {"a": 6.25, "b": 7.084, "c": 8.663, "beta": 105.61}, "sites": [["Ba", "2e", 0.2371, 0.25, 0.0638], ["Mn", "2e", 0.1671, 0.25, 0.5134], ["Si", "2e", 0.7814, 0.25, 0.6826], ["Se", "2e", 0.5327, 0.25, 0.4423], ["Se", "2e", 0.6613, 0.25, 0.9049], ["Se", "4f", 0.034, 0.0071, 0.7115]], "relaxed_in": "r²SCAN+rVV10", "starting_structure": "a calculated one from the Alexandria database"}, "values": {"has_imaginary_modes": false, "highest_frequency_cm-1": 476, "optical_frequencies_at_gamma_cm-1": [15, 55, 55, 57, 59, 60, 63, 73, 75, 78, 83, 89, 92, 100, 100, 102, 103, 116, 126, 126, 127, 127, 132, 136, 153, 162, 163, 176, 183, 214, 215, 235, 236, 372, 373, 420, 424, 456, 457], "highest_longitudinal_frequency_at_gamma_cm-1": 476, "frequencies_at_zone_boundary_cm-1": {"q = (0, 0, 1/2)": [17, 29, 33, 43, 46, 47, 57, 62, 63, 66, 68, 80, 82, 84, 88, 89, 96, 97, 103, 109, 122, 126, 126, 126, 128, 133, 145, 156, 160, 164, 177, 182, 214, 217, 234, 238, 369, 375, 413, 432, 461, 473], "q = (1/2, 0, 1/2)": [25, 35, 40, 41, 49, 52, 60, 63, 63, 68, 75, 79, 80, 83, 85, 93, 94, 95, 103, 107, 111, 111, 122, 123, 124, 132, 134, 160, 169, 170, 181, 184, 221, 226, 234, 235, 365, 380, 420, 438, 458, 460], "q = (1/2, 0, 0)": [25, 32, 50, 53, 54, 60, 60, 61, 63, 68, 73, 74, 78, 85, 88, 90, 91, 96, 106, 107, 107, 114, 121, 123, 124, 132, 135, 161, 165, 168, 181, 182, 224, 225, 234, 237, 369, 375, 424, 437, 456, 462], "q = (0, 1/2, 0)": [39, 39, 40, 41, 55, 56, 60, 60, 73, 73, 79, 79, 83, 84, 90, 92, 93, 94, 111, 112, 119, 119, 137, 138, 139, 139, 149, 150, 158, 158, 176, 176, 212, 213, 233, 233, 382, 382, 416, 416, 455, 455], "q = (0, 1/2, 1/2)": [42, 42, 49, 49, 54, 54, 64, 65, 67, 67, 75, 75, 81, 81, 89, 90, 106, 107, 110, 111, 121, 121, 135, 136, 140, 140, 147, 148, 157, 158, 171, 172, 212, 214, 233, 233, 379, 379, 413, 413, 461, 461], "q = (1/2, 1/2, 1/2)": [46, 46, 50, 50, 54, 54, 66, 67, 71, 71, 79, 79, 83, 83, 94, 94, 97, 99, 103, 103, 110, 110, 127, 127, 139, 139, 150, 151, 164, 165, 173, 173, 221, 221, 233, 233, 376, 376, 420, 420, 455, 455], "q = (1/2, 1/2, 0)": [53, 53, 58, 58, 63, 63, 64, 65, 73, 73, 75, 75, 81, 81, 85, 85, 95, 95, 106, 107, 113, 114, 128, 128, 139, 139, 147, 149, 164, 164, 173, 174, 222, 222, 234, 234, 378, 378, 419, 419, 455, 455]}, "dispersion_cm-1": {"(ζ, 0, 0)": {"ζ = 0": [0, 0, 0, 15, 55, 55, 57, 59, 60, 63, 73, 75, 78, 83, 92, 100, 100, 102, 102, 103, 116, 126, 127, 127, 128, 132, 136, 155, 162, 163, 176, 185, 215, 222, 235, 245, 372, 373, 420, 435, 456, 462], "ζ = 1/4*": [19, 22, 30, 46, 54, 55, 57, 60, 62, 66, 73, 76, 78, 80, 90, 94, 95, 99, 104, 106, 114, 121, 124, 124, 129, 130, 134, 160, 161, 167, 179, 184, 216, 225, 235, 242, 370, 375, 423, 436, 457, 461], "ζ = 1/2": [25, 32, 50, 53, 54, 60, 60, 61, 63, 68, 73, 74, 78, 85, 88, 90, 91, 96, 106, 107, 107, 114, 121, 123, 124, 132, 135, 161, 165, 168, 181, 182, 224, 225, 234, 237, 369, 375, 424, 437, 456, 462]}, "(0, ζ, 0)": {"ζ = 0": [0, 0, 0, 30, 55, 55, 57, 59, 63, 70, 73, 75, 78, 83, 89, 92, 100, 101, 102, 103, 116, 126, 126, 127, 130, 136, 153, 157, 162, 163, 176, 183, 214, 215, 235, 236, 372, 388, 420, 424, 456, 457], "ζ = 1/4*": [18, 21, 40, 46, 55, 57, 58, 59, 68, 68, 71, 78, 81, 86, 90, 90, 97, 100, 104, 107, 118, 121, 129, 134, 135, 135, 152, 154, 161, 162, 175, 180, 213, 214, 234, 234, 375, 387, 417, 420, 455, 456], "ζ = 1/2": [39, 39, 40, 41, 55, 56, 60, 60, 73, 73, 79, 79, 83, 84, 90, 92, 93, 94, 111, 112, 119, 119, 137, 138, 139, 139, 149, 150, 158, 158, 176, 176, 212, 213, 233, 233, 382, 382, 416, 416, 455, 455]}, "(0, 0, ζ)": {"ζ = 0": [0, 0, 0, 15, 55, 56, 57, 59, 60, 63, 73, 75, 78, 83, 91, 92, 100, 102, 103, 116, 116, 126, 127, 127, 127, 132, 147, 156, 162, 163, 176, 184, 215, 217, 235, 236, 372, 373, 420, 424, 456, 476], "ζ = 1/4*": [15, 20, 20, 38, 50, 51, 53, 58, 63, 65, 71, 78, 79, 80, 89, 93, 99, 103, 106, 107, 121, 126, 126, 127, 127, 133, 146, 156, 161, 164, 177, 183, 214, 217, 235, 237, 370, 375, 416, 429, 458, 475], "ζ = 1/2": [17, 29, 33, 43, 46, 47, 57, 62, 63, 66, 68, 80, 82, 84, 88, 89, 96, 97, 103, 109, 122, 126, 126, 126, 128, 133, 145, 156, 160, 164, 177, 182, 214, 217, 234, 238, 369, 375, 413, 432, 461, 473]}}, "density_of_states": {"bin_width_cm-1": 25, "percent_of_modes": [1, 8, 17, 16, 12, 10, 9, 3, 5, 5, 0, 0, 0, 0, 2, 3, 3, 1, 5]}, "mean_frequency_cm-1": 157, "mean_frequency_by_element_cm-1": {"Ba": 74, "Mn": 133, "Si": 365, "Se": 131}, "debye_temperature_of_the_mean_frequency_K": 301, "widest_gap_cm-1": 119, "branch_groups": [{"branches": 32, "range_cm-1": [0, 186], "kinetic_energy_percent": {"Se": 64, "Ba": 19, "Mn": 15}}, {"branches": 4, "range_cm-1": [212, 246], "kinetic_energy_percent": {"Se": 67, "Mn": 33}}, {"branches": 2, "range_cm-1": [365, 388], "kinetic_energy_percent": {"Si": 80, "Se": 19}}, {"branches": 2, "range_cm-1": [411, 439], "kinetic_energy_percent": {"Si": 83, "Se": 16}}, {"branches": 2, "range_cm-1": [453, 476], "kinetic_energy_percent": {"Si": 84, "Se": 16}}], "zero_point_energy_meV_per_atom": 29.2, "vibrational_free_energy_meV_per_atom": {"50 K": 28, "100 K": 22, "200 K": -3, "298 K": -38, "600 K": -190, "1000 K": -449}, "vibrational_entropy_J_per_K_mol_atoms": {"50 K": 6.7, "100 K": 16.4, "200 K": 30.1, "298 K": 39.1, "600 K": 55.9, "1000 K": 68.5}, "isochoric_heat_capacity_J_per_K_mol_atoms": {"50 K": 10.6, "100 K": 17.2, "200 K": 21.8, "298 K": 23.3, "600 K": 24.5, "1000 K": 24.8}, "isochoric_specific_heat_at_298_K_J_per_g_K": 0.304, "mean_on_site_force_constant_N_per_m": {"Ba": 50, "Mn": 70, "Si": 245, "Se": 112}, "rms_displacement_along_one_axis_at_298_K_Å": {"Ba": 0.122, "Mn": 0.133, "Si": 0.103, "Se": 0.128}, "rms_displacement_along_one_axis_at_0_K_Å": {"Ba": 0.043, "Mn": 0.055, "Si": 0.049, "Se": 0.048}, "rms_displacement_by_axis_at_298_K_Å": {"Ba": {"a": 0.119, "b": 0.137, "c": 0.107}, "Mn": {"a": 0.127, "b": 0.14, "c": 0.121}, "Si": {"a": 0.103, "b": 0.107, "c": 0.1}, "Se": {"a": 0.119, "b": 0.148, "c": 0.114}}}, "ground_state": {"method": "r²SCAN+rVV10", "program": "dft", "energy_above_hull_meV_per_atom": 69, "magnetic_order": "antiferromagnetic"}, "notes_on_the_results": {"notes": ["The zone's boundary is listed only where a wave doubles the cell. The softest mode there has 97% of its kinetic energy on Se, and moves the atoms mostly along b. Se moves furthest.", "The forces are those of its calculated antiferromagnetic order at 0 K."]}, "run_times": {"this_property": ["r²SCAN+rVV10 single point, 190 runs (spin-polarised): from 29 s (28 atoms, 48 k-points) to 2.5 min (56 atoms, 24 k-points) on 16 vCPUs, summing to 4.2 h.", "PBEsol+U single point, 2 runs (28 atoms, spin-polarised): 9 s (12 k-points) and 22 s (60 k-points) on 16 vCPUs (AMD EPYC).", "PBEsol+U relaxation (28 atoms, 12 k-points, spin-polarised, 7 steps): 23 s on 16 vCPUs (AMD EPYC).", "PBEsol+U single point with band energies, 2 runs (28 atoms, 60 k-points, spin-polarised): 35 s (bands at 15 k-points) and 84 s (bands at 76 k-points) on 16 vCPUs (AMD EPYC).", "PBEsol+U DFPT permittivity and Born charges with their ground state (28 atoms, 24 k-points, further k-points of its own for the field's response, spin-polarised): 13 min on 16 vCPUs (Intel Xeon).", "phonopy, phonon spectrum and thermal properties from given force constants (14 atoms): 4 s on 4 vCPUs (AMD EPYC).", "phonopy, phonon density of states from given force constants (14 atoms): 2 s on 4 vCPUs (AMD EPYC).", "phonopy, phonon dispersion from given force constants (14 atoms): 1 s on 4 vCPUs (AMD EPYC).", "Together these used 72 vCPU-hours."]}}